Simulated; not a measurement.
{"material": "amorphous SiO₂/largely crystalline HfO₂ with an oxide layer of 75% P and 25% Ge", "family": "dipole layers between amorphous silica and largely crystalline hafnia", "design": {"dopant": "P", "codopant": "Ge", "share": 25}, "added_cations_1e14_per_cm2": {"Ge": 1.81, "P": 5.44}, "method": "Learned potentials made this structure. NEP89 quenched the two films, and PET-MAD relaxed them, and then, with every mass set to 25 u, melted the middle of the stack at 5000 K, held it at 3200 K for 4.5 ps, cooled it to 1400 K in 9 ps and then to 100 K, and relaxed it. r²SCAN at 500 eV (PAW, Γ point, dipole correction) then relaxed it for up to 12 steps, towards 0.12 eV/Å. Atoms tagged 0 stayed where the potentials put them, and those tagged 2 moved as one body. The undoped stacks' and crystalline oxides' values were calculated beforehand in the DFT code, with the same PAW files. A threshold shift is the vacuum step of a blank, which is the same stack with a layer of HfO₂, less this stack's. In trials with P alone, no chain of bonds joined the silica to the hafnia in 3 of 16 cells. The shift of such a cell is that of two separate faces with the oxide between them, and not of a bonded gate stack.", "check_against_measurements": "This method missed its check: for six elements, differences between mean shifts were 0.32 V off, where 0.25 was allowed and predicting no change gives 0.44. That supports a large change's direction, and not its size. The other quantities are unchecked. No measured shift was compared for Ge. No measured shift was compared for P.", "limits": "There is no silicon channel, gate metal or fixed charge, and the layer was put at the interface by hand. The potentials have no explicit long-range electrostatics. PET-MAD's energies favour large dipoles more than r²SCAN's do, so it probably exaggerates differences between layers. The slab's free faces can set its gap. The melt's height is fixed by an assumed volume for each oxide, which the added thickness mostly repeats.", "note": "This is one small glass. Its step scatters from glass to glass by 0.6 to 1.2 V, depending on the layer, so only the mean of many is a prediction. A state's shares are as the DFT code divides it among the atoms, and another division would give other shares.", "zero_of_the_shifts": "The blank only adds HfO₂ to HfO₂, which should shift nothing, yet its vacuum step lies 0.26 ± 0.05 V from that of the stack with no layer, for an unknown cause. So the zero of these shifts is unsure by about that much, and those from the blank were mostly more negative than the measured ones. This layer's mean shift is negative from the blank and positive from the stack with no layer, so the calculation doesn't show which way it moves a threshold.", "threshold_shift_of_all_cells_V": {"mean": -0.185, "standard_error": 0.107, "cells": 119, "mean_from_the_stack_with_no_layer": 0.08}, "r2SCAN": {"vacuum_step_hafnia_less_silica_eV": -0.874, "slab_gap_eV": 3.874, "highest_filled_state_shares": {"O": 0.95, "Si": 0.0, "Hf": 0.05, "Ge": 0.0, "P": 0.0}, "lowest_empty_state_shares": {"O": 0.46, "Si": 0.0, "Hf": 0.54, "Ge": 0.0, "P": 0.0}, "threshold_shift_V": -0.801, "largest_force_left_eV_per_angstrom": 0.108, "dopants": {"Ge": {"effective_coordination_number": 3.97, "oxygen_bond_angstrom": 1.751, "share_of_its_oxygens_on_Si": 0.0, "share_of_its_oxygens_on_Hf": 0.57}, "P": {"effective_coordination_number": 3.95, "oxygen_bond_angstrom": 1.533, "share_of_its_oxygens_on_Si": 0.25, "share_of_its_oxygens_on_Hf": 0.62}}, "Si_O_Si_bridges": 42, "oxygens_on_one_Si": 12, "O_O_bonds": 0}, "structure_from_the_learned_potentials": {"cell_angstrom": [10.5, 10.5, 30.0], "elements": "O O O Si O O O Si Si Si O O O O Si O O O O O O O O O O Si Si O O O Si Si O Si O O Si O O O Si Si Si O Si O O Si O O O O O O O O Si O Si O O Si Si O Si O Si Si O Si O O O Hf O O Hf O O Hf O O O Hf O O Hf Hf Hf O O Hf Hf O O O Hf Hf O O O O O O O Hf O Hf Hf Hf O O O O O O O Hf O O Hf O O Hf O Hf O O O Hf Hf O Hf O O O O O O O O Hf Hf O O Ge P O O O O P O Ge P P O O O O O O O O P P O O O O O", "tags": "100111011010110110000010100110101110001000001010011100100010110000110111221221111112122221112211212222122111121212221111221121111111212112222121111111111111111111111111111", "positions_angstrom": [[8.516, 10.27, 12.064], [8.244, 7.063, 5.12], [1.873, 1.411, 6.939], [4.578, 5.233, 11.669], [0.799, 5.729, 12.387], [2.198, 6.244, 10.142], [1.326, 9.439, 7.208], [7.158, 6.356, 10.758], [9.54, 2.53, 9.517], [7.905, 9.722, 8.416], [7.339, 2.534, 12.094], [9.821, 8.393, 6.398], [8.07, 1.299, 14.389], [3.94, 4.156, 10.564], [4.308, 3.884, 6.329], [1.789, 0.605, 11.741], [6.003, 2.98, 9.697], [9.495, 9.501, 8.745], [7.973, 9.884, 5.205], [5.726, 4.216, 5.605], [7.394, 2.097, 5.472], [3.8, 10.243, 7.434], [10.344, 1.162, 13.224], [7.485, 3.846, 7.522], [7.437, 5.965, 9.216], [7.238, 3.66, 5.909], [0.405, 1.994, 6.689], [0.095, 2.238, 10.695], [7.822, 5.431, 11.839], [1.698, 5.361, 7.675], [8.161, 2.367, 15.669], [2.68, 9.256, 8.056], [5.532, 6.34, 10.911], [2.404, 9.691, 11.258], [8.188, 1.692, 9.871], [7.784, 0.582, 7.535], [1.443, 4.853, 6.145], [3.001, 4.612, 5.634], [5.405, 4.488, 12.815], [8.394, 4.509, 5.13], [8.338, 4.94, 8.38], [3.43, 1.327, 7.329], [1.965, 6.646, 8.614], [0.536, 7.417, 8.671], [7.524, 9.268, 11.286], [4.382, 4.26, 7.932], [9.253, 4.122, 9.437], [0.031, 8.687, 7.801], [7.431, 8.528, 7.377], [2.464, 9.635, 9.645], [3.378, 6.09, 12.37], [6.2, 9.268, 12.269], [0.649, 3.451, 6.052], [0.347, 5.81, 5.341], [7.094, 9.788, 9.801], [4.195, 2.248, 6.242], [9.213, 5.822, 5.656], [9.158, 5.789, 7.283], [6.826, 2.032, 10.689], [9.852, 1.128, 5.808], [0.723, 4.826, 14.739], [0.761, 1.821, 12.088], [8.248, 0.815, 5.981], [3.086, 7.684, 7.996], [8.273, 8.459, 5.962], [10.147, 2.132, 8.084], [2.018, 6.623, 11.704], [4.479, 3.333, 9.268], [3.798, 1.894, 8.801], [9.019, 0.322, 13.527], [1.81, 8.261, 11.817], [7.931, 7.764, 11.065], [9.256, 1.031, 22.604], [5.333, 9.868, 23.305], [9.615, 2.841, 16.148], [4.059, 2.725, 24.502], [5.532, 6.188, 22.992], [3.882, 8.48, 18.672], [9.649, 7.971, 22.101], [1.03, 5.761, 19.389], [10.418, 7.648, 19.136], [4.97, 6.04, 20.883], [10.06, 0.964, 18.432], [2.952, 7.751, 24.249], [9.897, 5.722, 20.721], [1.164, 4.401, 22.809], [5.426, 2.655, 22.962], [7.886, 0.988, 24.14], [0.495, 6.397, 22.792], [2.09, 4.05, 19.927], [7.341, 4.769, 19.378], [4.946, 0.551, 20.417], [2.712, 4.404, 24.112], [3.513, 9.706, 24.697], [8.99, 3.821, 22.357], [8.588, 9.488, 19.726], [0.094, 2.599, 23.069], [4.042, 4.246, 20.356], [6.132, 8.137, 23.794], [6.981, 5.976, 24.49], [3.918, 4.308, 22.466], [6.447, 4.374, 22.585], [5.596, 9.43, 21.254], [8.846, 9.509, 24.102], [1.258, 8.346, 23.339], [10.124, 4.76, 16.554], [7.908, 2.106, 19.879], [0.952, 2.368, 19.058], [8.634, 7.56, 20.289], [8.107, 7.61, 23.664], [4.427, 3.31, 18.504], [9.255, 2.658, 24.622], [3.406, 5.942, 18.92], [1.581, 2.734, 24.674], [1.683, 6.16, 24.553], [1.236, 0.742, 23.134], [7.328, 1.476, 16.778], [5.621, 0.468, 15.814], [0.67, 10.019, 20.661], [5.909, 0.362, 18.741], [10.344, 9.838, 22.541], [3.986, 7.778, 22.591], [10.221, 3.985, 18.646], [0.109, 9.405, 18.201], [6.27, 0.045, 24.88], [3.767, 7.594, 20.469], [2.448, 1.474, 20.416], [0.049, 2.576, 20.849], [1.967, 6.796, 20.973], [7.942, 0.63, 18.679], [8.905, 3.735, 20.368], [7.379, 7.011, 21.88], [8.018, 4.302, 23.987], [3.163, 9.689, 20.787], [6.549, 0.927, 22.575], [9.255, 9.516, 14.455], [4.518, 2.128, 16.283], [6.78, 2.741, 24.47], [9.411, 6.034, 24.0], [3.936, 0.929, 22.626], [4.137, 6.016, 24.511], [7.328, 4.112, 13.187], [2.812, 1.124, 24.273], [5.099, 2.554, 20.874], [9.498, 4.058, 13.147], [3.196, 8.674, 17.075], [0.431, 4.473, 13.292], [5.624, 0.941, 11.212], [8.321, 5.352, 17.173], [6.963, 9.428, 15.56], [3.896, 9.804, 11.943], [3.706, 3.054, 17.181], [1.923, 10.445, 18.668], [4.105, 5.887, 17.307], [2.045, 0.016, 20.192], [7.23, 5.714, 18.181], [2.277, 2.558, 17.433], [1.038, 5.762, 17.407], [3.758, 7.193, 16.258], [3.613, 4.434, 16.437], [5.867, 5.618, 17.466], [8.99, 9.501, 16.948], [4.11, 9.912, 16.268], [7.415, 7.14, 18.7], [8.406, 8.851, 15.642], [5.217, 10.462, 12.345], [1.324, 3.251, 12.756], [1.467, 8.771, 16.886], [8.561, 7.394, 15.543], [7.314, 3.628, 15.13], [5.2, 0.558, 13.729]]}, "structure_after_r2SCAN": {"cell_angstrom": [10.5, 10.5, 30.0], "elements": "O O O Si O O O Si Si Si O O O O Si O O O O O O O O O O Si Si O O O Si Si O Si O O Si O O O Si Si Si O Si O O Si O O O O O O O O Si O Si O O Si Si O Si O Si Si O Si O O O Hf O O Hf O O Hf O O O Hf O O Hf Hf Hf O O Hf Hf O O O Hf Hf O O O O O O O Hf O Hf Hf Hf O O O O O O O Hf O O Hf O O Hf O Hf O O O Hf Hf O Hf O O O O O O O O Hf Hf O O Ge P O O O O P O Ge P P O O O O O O O O P P O O O O O", "tags": "100111011010110110000010100110101110001000001010011100100010110000110111221221111112122221112211212222122111121212221111221121111111212112222121111111111111111111111111111", "positions_angstrom": [[8.679, 10.138, 11.869], [8.244, 7.063, 5.12], [1.873, 1.411, 6.939], [4.614, 5.225, 11.705], [0.821, 5.671, 12.278], [2.244, 6.232, 10.123], [1.326, 9.439, 7.208], [7.173, 6.292, 10.725], [9.53, 2.509, 9.518], [7.905, 9.722, 8.416], [7.324, 2.57, 12.139], [9.821, 8.393, 6.398], [8.183, 0.983, 14.193], [3.985, 4.151, 10.589], [4.308, 3.884, 6.329], [1.972, 0.606, 11.674], [6.0, 2.927, 9.721], [9.495, 9.501, 8.745], [7.973, 9.884, 5.205], [5.726, 4.216, 5.605], [7.394, 2.097, 5.472], [3.8, 10.243, 7.434], [10.494, 0.969, 13.132], [7.485, 3.846, 7.522], [7.373, 5.93, 9.166], [7.238, 3.66, 5.909], [0.405, 1.994, 6.689], [0.115, 2.134, 10.645], [7.862, 5.314, 11.737], [1.698, 5.361, 7.675], [8.339, 2.007, 15.469], [2.68, 9.256, 8.056], [5.557, 6.332, 10.938], [2.513, 9.644, 11.248], [8.184, 1.68, 9.906], [7.784, 0.582, 7.535], [1.443, 4.853, 6.145], [3.001, 4.612, 5.634], [5.446, 4.526, 12.879], [8.394, 4.509, 5.13], [8.338, 4.94, 8.38], [3.43, 1.327, 7.329], [1.965, 6.646, 8.614], [0.536, 7.417, 8.671], [7.592, 9.165, 11.203], [4.382, 4.26, 7.932], [9.254, 4.108, 9.433], [0.031, 8.687, 7.801], [7.431, 8.528, 7.377], [2.489, 9.607, 9.64], [3.393, 6.072, 12.378], [6.33, 9.153, 12.239], [0.649, 3.451, 6.052], [0.347, 5.81, 5.341], [7.066, 9.726, 9.77], [4.195, 2.248, 6.242], [9.213, 5.822, 5.656], [9.158, 5.789, 7.283], [6.83, 2.014, 10.746], [9.852, 1.128, 5.808], [0.936, 4.696, 14.582], [0.848, 1.724, 12.004], [8.248, 0.815, 5.981], [3.086, 7.684, 7.996], [8.273, 8.459, 5.962], [10.147, 2.132, 8.084], [2.054, 6.606, 11.681], [4.493, 3.326, 9.278], [3.798, 1.894, 8.801], [9.186, 0.071, 13.355], [1.851, 8.241, 11.808], [8.009, 7.669, 10.969], [9.548, 0.503, 22.282], [5.624, 9.339, 22.983], [9.849, 2.434, 15.851], [4.351, 2.197, 24.18], [5.824, 5.66, 22.67], [4.023, 7.894, 18.338], [9.93, 7.446, 21.779], [1.278, 5.207, 19.13], [10.668, 7.103, 18.85], [5.247, 5.5, 20.566], [10.245, 0.413, 18.074], [3.244, 7.222, 23.927], [10.118, 5.174, 20.419], [1.456, 3.873, 22.487], [5.718, 2.126, 22.64], [8.178, 0.46, 23.818], [0.786, 5.869, 22.47], [2.326, 3.489, 19.633], [7.604, 4.171, 18.964], [5.089, 0.055, 20.015], [3.004, 3.876, 23.79], [3.805, 9.177, 24.375], [9.284, 3.284, 22.04], [8.83, 8.941, 19.388], [0.386, 2.071, 22.747], [4.284, 3.718, 20.052], [6.423, 7.608, 23.472], [7.272, 5.447, 24.168], [4.21, 3.78, 22.144], [6.738, 3.845, 22.263], [5.827, 8.994, 20.854], [9.138, 8.981, 23.78], [1.55, 7.817, 23.017], [10.348, 4.324, 16.309], [8.107, 1.534, 19.687], [1.162, 1.842, 18.723], [8.901, 7.022, 19.997], [8.399, 7.081, 23.342], [4.63, 2.792, 18.21], [9.547, 2.13, 24.3], [3.68, 5.381, 18.63], [1.873, 2.206, 24.352], [1.974, 5.631, 24.231], [1.528, 0.214, 22.812], [7.637, 1.084, 16.629], [5.789, -0.041, 15.957], [0.894, 9.519, 20.318], [6.038, -0.154, 18.215], [10.635, 9.31, 22.219], [4.278, 7.25, 22.269], [10.432, 3.45, 18.356], [0.279, 8.818, 17.841], [6.562, -0.483, 24.558], [4.031, 7.041, 20.147], [2.75, 0.882, 19.976], [0.294, 2.02, 20.509], [2.234, 6.24, 20.686], [8.2, 0.135, 18.43], [9.136, 3.195, 20.068], [7.655, 6.468, 21.57], [8.31, 3.773, 23.665], [3.368, 9.119, 20.451], [6.841, 0.398, 22.254], [9.414, 9.197, 14.19], [4.712, 1.659, 16.012], [7.072, 2.212, 24.148], [9.702, 5.506, 23.678], [4.228, 0.4, 22.304], [4.429, 5.488, 24.189], [7.372, 4.143, 13.23], [3.103, 0.596, 23.951], [5.344, 2.006, 20.538], [9.564, 4.014, 13.125], [3.324, 8.107, 16.741], [0.509, 4.399, 13.161], [5.708, 0.863, 11.275], [8.627, 5.127, 16.914], [7.128, 9.042, 15.328], [4.016, 9.668, 11.894], [3.902, 2.582, 16.887], [2.126, 9.822, 18.29], [4.349, 5.389, 17.0], [2.272, -0.568, 19.803], [7.447, 5.246, 17.888], [2.47, 2.083, 17.12], [1.32, 5.224, 17.178], [3.968, 6.662, 15.924], [3.824, 3.948, 16.138], [6.122, 5.123, 17.106], [9.186, 8.728, 16.607], [4.201, 9.408, 16.032], [7.503, 6.618, 18.552], [8.519, 8.371, 15.234], [5.324, 10.327, 12.378], [1.375, 3.182, 12.611], [1.598, 8.149, 16.518], [8.519, 6.947, 14.85], [7.503, 3.318, 15.069], [5.304, 0.32, 13.777]]}, "run_times": ["melt and quench of 2 cells with the learned potential PET-MAD, 64 runs (171 atoms): 2,592 to 8,457 s each on 4 vCPUs (AMD EPYC, Intel Xeon).", "r²SCAN relaxation, 127 runs (171 atoms): 116 to 1,870 s each on 16 vCPUs (AMD EPYC, Intel Xeon).", "HSE06 single point, 4 runs (171 atoms): 499 to 594 s each on 16 vCPUs (AMD EPYC)."]}